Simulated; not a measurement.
{"formula": "LaNi4In", "space_group": "F-43m", "property": "plasma frequency and Fermi velocity", "method": {"name": "r²SCAN", "program": "The DFT code and BoltzTraP2 26.3.1", "known_error": "In our tests on 28 metals, its plasma frequencies missed the measured ones by 13% in the median and were mostly too high, most of all in the magnets Fe and FeSn, at 1.7 and 2.6 times the measured."}, "notes": ["BoltzTraP2 interpolated the bands from 84 irreducible k-points. The sums over the Fermi surface are at 300 K, without spin–orbit coupling. The plasma frequency is Drude's, unscreened. All electrons are taken to have one mean free path λ, which isn't calculated. Correlations that make electrons heavier are left out."], "caution": "The crystal's structure or ground state is in some doubt; see the notes after the results.", "values": {"plasma_frequency_eV": 2.16, "rms_fermi_velocity_1e5_m_per_s": 2.32, "resistivity_times_mean_free_path_1e-16_ohm_m2": 25.3}, "structure": {"cell": {"a": 7.138}, "sites": [["La", "4a", 0, 0, 0], ["Ni", "16e", 0.6231, 0.6231, 0.6231], ["In", "4c", 0.25, 0.25, 0.25]], "relaxed_in": "r²SCAN", "starting_structure": "a calculated one from the Alexandria database"}, "ground_state": {"method": "r²SCAN", "program": "dft", "energy_above_hull_meV_per_atom": 45, "magnetic_order": "none"}, "notes_on_the_results": {"notes": ["On their own k-mesh, these sums have 0.51 states per eV and atom at the Fermi level.", "The remaining notes are on the crystal's structure and ground state.", "Another structure of this formula, one built by analogy with a form of LaNi₄Al, in space group Cmmm, lies 20 meV per atom below the crystal."]}, "run_times": {"this_property": ["r²SCAN single point with band energies, 3 runs (6 atoms, 8×8×8 k-mesh): from 20 s (bands at 35 k-points) to 61 s (bands at 320 k-points) on 4 vCPUs (Intel Xeon), summing to 1.8 min.", "BoltzTraP2, band interpolation and Boltzmann transport, 2 runs (6 atoms, 4 bands): 4 s (35 irreducible k-points) and 5 s (84 irreducible k-points) on 4 vCPUs (AMD EPYC).", "Together these used 7.7 vCPU-minutes."]}}